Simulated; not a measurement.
{"fragment": "CH3NH", "formula": "CH4N", "face": "ScSi(010)", "about": "Part of a network of reactions for the thermal atomic layer deposition of ScSi on itself. The slab was cut from the crystal at rev-vdW-DF2's lattice (a = 3.975, b = 9.870, c = 3.658 Å), and is 7.6 Å thick, with its lowest 50% of atoms held and Sc and Si outermost. In rev-vdW-DF2 it had the lowest surface energy of 26 endings of 9 low-index faces that aren't polar, each in its smallest cell, at chemical potentials midway between those of the film's equilibria with its two neighbouring solids. In rev-vdW-DF2's tests of this slab with Cl, CO and an adatom, a finer k-mesh than the energies' moved an energy of adsorption by up to 0.01 eV (0.6%), a wider cell (where the site was the same) by 0.007 eV (0.3%), and more held layers by 0.02 eV (1.1%), where the percentages are of those energies' mean size. Its low work function can bring the program's warning of density in the vacuum, but 7.5 Å more vacuum moved the energies of HN(CH₃)₂, CH₃ and Br by at most 0.001 eV (0.1% of their binding).", "method": "Plane-wave PAW DFT. rev-vdW-DF2 made the structures and vibrations, from starts that learned potentials proposed, and r²SCAN+rVV10, optB88-vdW and RPBE are single points on those structures. optB88-vdW is close kin to rev-vdW-DF2, so their agreement shows little, and RPBE has no dispersion, so it binds large fragments too weakly. A star marks what is adsorbed. Each fragment is alone in its cell on a clean face, where a film that grows is crowded and rough. Energies are electronic, with no zero-point energy unless they say so. The slab is Sc32Si32, with its lowest 32 atoms held, in a cell of 1.16 nm² by 25 Å, with a dipole correction. Its k-mesh is 2×2 shifted for structures and 3×3 for energies, which are extrapolated from a Gaussian smearing of 0.2 eV. Each energy had a search for lower electronic states. rev-vdW-DF2's also tested for a magnet, and the other methods have spin only where it found one. Free molecules and solids were relaxed in rev-vdW-DF2 too, in cells and meshes of their own, and each method has one cutoff for them and the slab. Atoms count as bonded within 1.22 times the sum of their covalent radii plus 0.1 Å, and hollows of different stacking aren't told apart. Wavenumbers are with the slab held still, so by the reduced mass the stretch of a bond to one of its atoms is too low, by up to about half where that atom is much the lighter.", "search": "The learned potential PET-MAD relaxed 40 starts, which were made by docking it at random sites. It then tried 16 changes to the lowest. Another learned potential relaxed 96 more starts. DFT relaxed 3 of the proposed structures.", "known_errors": ["Against 9 binding energies of H, O and small molecules on Ru, Rh and Ir, derived from measurements, the mean absolute error was 0.33 eV (29% of the mean size) in rev-vdW-DF2, 0.49 (43%) in r²SCAN+rVV10, 0.33 (29%) in optB88-vdW and 0.29 (25%) in RPBE. In rev-vdW-DF2, all of them were too strong. RPBE's error is mostly that of NH₃ and two alkanes, which it binds too weakly or not at all. In rev-vdW-DF2, 7 differences between them of over 0.2 eV (0.61 on average) were 25% off, and 100% had the right sign. So rev-vdW-DF2 missed our pass mark (0.2 eV and 25%, with differences under 50% off and 85% right in sign). Trends between faces are barely tested. No measured case had a halogen, a precursor or a large ligand, or was on Mo or a compound.", "A random 75 early fragments were searched again, about three times as hard and from another seed. In rev-vdW-DF2 that found a state over 0.1 eV lower (3% of a mean formation energy) in 6 of them, by at most 0.8 eV. The larger ones among them had had about 50 to 65 starts on PET-MAD, where later ones have 112."], "first_starts_that_became_something_else_on_PET-MAD": {"CH2NH* + H*": 1}, "formation_energy_eV": {"reaction": "CH4(g) + NH3(g) → CH3NH* + 1.5 H2(g)", "rev-vdW-DF2": -0.32, "r²SCAN+rVV10": -0.26, "optB88-vdW": -0.44, "RPBE": 0.29, "range": "0.73 eV, 223% of their mean size (0.18 eV without RPBE)", "signs": "differ, but only by RPBE's"}, "in_rev-vdW-DF2": {"bonded": "N to 2 Sc", "bonds_to_the_slab_Å": {"N5–Sc(s)": [2.28, 2.28]}, "own_bonds_Å": {"C1–H2": 1.1, "C1–H3": 1.11, "C1–H4": 1.11, "C1–N5": 1.48, "N5–H6": 1.03}, "bader_charge_e": -0.72, "bader_charges_e": {"C1": 0.31, "H2": -0.02, "H3": -0.03, "H4": -0.03, "N5": -1.25, "H6": 0.3}, "work_function_eV": {"clean": 2.93, "with_it": 2.94}, "d_band_centre_of_the_bonded_atoms_when_clean_eV": 1.38, "largest_move_of_a_slab_atom_Å": 0.28, "wavenumbers_cm-1": "96 106 120 232 237 341 655 985 1010 1093 1284 1386 1437 1456 2873 2907 2947 3319", "poses_and_their_eV_above_it_on_the_structures_mesh": [["N to 2 Sc", 0.0], ["C to 1 Sc; N to 1 Sc", 0.36]], "structure_Å": "C1 0.00 0.00 2.90; H2 -0.75 0.70 2.50; H3 0.68 0.58 3.56; H4 -0.54 -0.72 3.54; N5 0.71 -0.65 1.78; H6 1.41 -1.29 2.17; Sc(s) 1.76 0.58 0.18; Sc(s) -0.43 -1.80 0.18"}, "run_times": ["a search for a fragment's poses with the learned potential PET-MAD (70 atoms): 139 s on 16 vCPUs (AMD EPYC).", "relaxations with a learned potential, and not DFT (70 atoms): 20 s on one shared H100.", "rev-vdW-DF2 relaxation of a slab, 4 runs (64 to 70 atoms): 58 to 161 s each on 16 vCPUs (AMD EPYC, Intel Xeon).", "rev-vdW-DF2 single point on a slab, with a search for lower electronic states, 3 runs (64 to 70 atoms): 26 to 554 s each on 16 vCPUs (AMD EPYC, Intel Xeon).", "r²SCAN+rVV10 single point on a slab, with a search for lower electronic states, 2 runs (64 to 70 atoms): 94 to 99 s each on 16 vCPUs (AMD EPYC).", "optB88-vdW single point on a slab, with a search for lower electronic states, 2 runs (64 to 70 atoms): 34 to 84 s each on 16 vCPUs (AMD EPYC, Intel Xeon).", "RPBE single point on a slab, with a search for lower electronic states, 2 runs (64 to 70 atoms): 44 to 48 s each on 16 vCPUs (AMD EPYC, Intel Xeon).", "rev-vdW-DF2 force constants of an adsorbate by finite differences in the DFT code (70 atoms): 817 s on 16 vCPUs (Intel Xeon)."]}